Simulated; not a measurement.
{"material": "AuGa on GaN(10-10)", "family": "contacts to nitride semiconductors", "design": {"semiconductor": "GaN", "face": "(10-10)", "contact": "AuGa"}, "name": "AuGa on GaN(10-10)", "semiconductor": "GaN", "semiconductor_face": "(10-10)", "contact": "AuGa", "contact_structure": "relaxed from COD 9008926", "contact_space_group": "Pnma", "spin": "none, so any magnetic order is left out", "terminating_element": null, "segregated_element": null, "method": "Periodic cells of alternating semiconductor and contact, each with two interfaces and its own orientation of the contact, which takes the strain. The learned potential PET-MAD chose each cell's endings and arrangement. Our DFT code then relaxed all but the semiconductor's middle in r²SCAN (PAW, 480 eV). A barrier joins r²SCAN's Fermi level to the bulk's HSE06 band edges through the electrostatic potential in that middle, with spin–orbit coupling in the valence edge. It and the interface energy are means of the cell's two interfaces. The interface energy is against the bulk semiconductor and the strained contact, whose strain energy is the learned potential's, at the chemical potentials given, which are in the middle of any range that is left free, and against the pure element for any added atoms. That with no reservoir has each cell at the potentials that favour it least, of those that the two crystals allow. A relaxation has settled once its forces are under 0.12 eV/Å and the next step promises under 0.03 eV, or once they are under 0.35 eV/Å and two steps have gained under 0.03 eV.", "check_against_measurements": {"summary": "This method failed its comparison with measurements on such contacts. Against published electron barriers of 13 contacts on GaN and AlN, it was 1.16 eV off (root mean square), though studies of n-type and p-type layers differ by more than that among themselves. Within one study, the difference between two contacts was 1.00 eV off, which is worse than the 0.42 eV of predicting none. AlGaN₂, BN, most compounds and interface energies are unchecked. That comparison came before the search was made to favour stoichiometric faces, and a rerun of most of its cases was still worse than predicting none. The calculated gaps of GaN and AlN are 3.15 and 5.61 eV, against a measured 3.43 (Liu et al., MRS Proceedings) and 6.02 (Physical Review B 82, 075208, 2010). So these values are this method's, and aren't known to be a real contact's.", "properties": {}}, "notes": ["every interface is clean and at 0 K; the search lets the outer 3 to 4 Å of each crystal mix, which for a reactive metal can take up most or all of the contact, as that may be only 11 Å thick", "the search is short and can miss the lowest arrangement, and the barriers have no image lowering or band bending", "the k-mesh is shifted to leave out the zone's centre, so states at a band's very edge aren't sampled; a negative barrier means that the Fermi level lies in the band, and its size is rough", "VASP supplied the band edges' small steps from the k-mesh to the true extrema, and the spin–orbit shift", "in choosing the cells, any more or less N than a stoichiometric face has was priced at whichever end of the semiconductor's range of chemical potentials favours it least"], "electron_barrier_eV": 1.03, "hole_barrier_eV": 2.13, "hse06_band_gap_eV": 3.15, "interface_energy_J_per_m2": 1.14, "interface_energy_with_no_reservoir_J_per_m2": 1.2, "values_are": "means over the cells", "cells_without_a_result": 0, "barrier_standard_error_eV": 0.14, "barrier_standard_error_is": "from the 0.27 eV by which such a contact's cells usually scatter", "chemical_potentials_against_the_elements_eV": {"Ga": -0.22, "N": -1.09, "Au": -0.22}, "cells": [{"contact_face": "(100)", "contact_strains_percent": [0.4, -4.0], "area_angstrom2": 66.2, "formula": "Au25Ga92N64", "electron_barrier_eV": 0.85, "hole_barrier_eV": 2.3, "interface_energy_J_per_m2": 1.1, "k_mesh": [4, 4, 1], "largest_force_eV_per_angstrom": 0.086, "relaxation_settled": true, "thickest_mixed_layer_angstrom": 0.0, "contact_atoms": 53, "contact_atoms_over_3.6_angstrom_from_the_semiconductors": 38, "structure_from_the_learned_potential": {"lattice_angstrom": [[6.377, 0.0, 0.0], [0.0, 10.388, 0.0], [0.066, 4.168, 36.71]], "species": ["Ga", "Ga", "Ga", "Au", "Au", "Au", "Au", "Au", "Ga", "Au", "Ga", "Ga", "Ga", "Ga", "Ga", "Ga", "N", "Ga", "N", "N", "N", "Ga", "N", "N", "Ga", "N", "Ga", "Ga", "Ga", "N", "Ga", "Ga", "N", "Ga", "N", "N", "N", "Ga", "N", "N", "N", "N", "Ga", "Ga", "Ga", "Ga", "Ga", "N", "Ga", "N", "Ga", "N", "Ga", "N", "Ga", "N", "Ga", "N", "Ga", "N", "Ga", "N", "Ga", "N", "Ga", "N", "Ga", "N", "Ga", "N", "Ga", "N", "Ga", "N", "Ga", "N", "Ga", "N", "Ga", "N", "Ga", "N", "Ga", "N", "Ga", "N", "Ga", "N", "Ga", "N", "Ga", "N", "Ga", "N", "Ga", "N", "Ga", "N", "Ga", "N", "Ga", "N", "Ga", "N", "Ga", "N", "Ga", "N", "Ga", "N", "Ga", "Ga", "Ga", "Ga", "N", "N", "N", "N", "N", "N", "Ga", "Ga", "N", "N", "Ga", "Ga", "Ga", "Ga", "Ga", "N", "N", "Ga", "N", "N", "N", "N", "Ga", "N", "N", "Ga", "Ga", "Ga", "Ga", "Ga", "Ga", "Ga", "Au", "Au", "Ga", "Au", "Au", "Au", "Au", "Au", "Ga", "Ga", "Ga", "Ga", "Ga", "Ga", "Au", "Au", "Au", "Au", "Au", "Au", "Ga", "Ga", "Ga", "Ga", "Ga", "Ga", "Au", "Au", "Au", "Au", "Au", "Au", "Ga", "Ga", "Ga"], "cartesian_positions_angstrom": [[2.464, 2.29, -14.698], [2.319, 9.561, -14.613], [1.749, 5.672, -14.431], [3.454, 7.446, -13.676], [0.02, 2.604, -13.708], [6.266, 9.135, -13.582], [3.808, 4.286, -13.494], [3.973, 0.306, -12.744], [1.341, 0.652, -12.531], [6.408, 5.545, -12.339], [1.742, 3.521, -12.057], [1.52, 7.76, -12.024], [5.019, 7.675, -11.825], [4.664, 2.545, -11.863], [4.721, 10.39, -10.209], [4.849, 5.181, -10.16], [1.6, 8.385, -10.156], [1.564, 10.371, -10.152], [1.617, 3.278, -10.096], [4.814, 8.427, -10.077], [4.784, 3.222, -10.075], [1.533, 5.226, -10.002], [3.212, 5.83, -9.267], [6.329, 0.619, -9.235], [3.199, 7.787, -9.214], [3.151, 0.619, -9.201], [0.017, 2.567, -9.208], [3.177, 2.572, -9.177], [0.021, 7.803, -9.141], [6.357, 5.849, -9.088], [3.2, 5.184, -7.356], [6.36, 10.393, -7.358], [3.188, 8.413, -7.378], [3.178, 10.373, -7.354], [0.006, 3.216, -7.367], [3.188, 3.232, -7.361], [0.01, 8.442, -7.336], [6.374, 5.168, -7.285], [1.585, 0.634, -6.45], [1.61, 5.828, -6.439], [4.768, 0.634, -6.445], [4.774, 5.832, -6.43], [4.782, 7.79, -6.432], [4.783, 2.586, -6.435], [1.603, 7.786, -6.426], [1.597, 2.587, -6.429], [4.782, 0.0, -4.591], [4.781, 8.433, -4.605], [4.779, 5.192, -4.581], [4.783, 3.237, -4.607], [1.593, 0.001, -4.593], [1.596, 8.432, -4.602], [1.6, 5.192, -4.585], [1.594, 3.238, -4.604], [3.188, 7.792, -3.682], [3.188, 5.836, -3.682], [3.188, 2.599, -3.682], [3.188, 0.642, -3.682], [6.377, 7.792, -3.682], [6.377, 5.836, -3.682], [6.377, 2.599, -3.682], [6.377, 0.642, -3.682], [6.377, 0.002, -1.841], [6.377, 8.433, -1.841], [6.377, 5.196, -1.841], [6.377, 3.239, -1.841], [3.188, 0.002, -1.841], [3.188, 8.433, -1.841], [3.188, 5.196, -1.841], [3.188, 3.239, -1.841], [4.783, 7.792, -0.92], [4.783, 5.836, -0.92], [4.783, 2.599, -0.92], [4.783, 0.642, -0.92], [1.594, 7.792, -0.92], [1.594, 5.836, -0.92], [1.594, 2.599, -0.92], [1.594, 0.642, -0.92], [1.594, 0.002, 0.92], [1.594, 8.433, 0.92], [1.594, 5.196, 0.92], [1.594, 3.239, 0.92], [4.783, 0.002, 0.92], [4.783, 8.433, 0.92], [4.783, 5.196, 0.92], [4.783, 3.239, 0.92], [6.377, 7.792, 1.841], [6.377, 5.836, 1.841], [6.377, 2.599, 1.841], [6.377, 0.642, 1.841], [3.188, 7.792, 1.841], [3.188, 5.836, 1.841], [3.188, 2.599, 1.841], [3.188, 0.642, 1.841], [3.188, 0.002, 3.682], [3.188, 8.433, 3.682], [3.188, 5.196, 3.682], [3.188, 3.239, 3.682], [6.377, 0.002, 3.682], [6.377, 8.433, 3.682], [6.377, 5.196, 3.682], [6.377, 3.239, 3.682], [1.596, 7.792, 4.589], [1.594, 5.837, 4.605], [1.594, 2.599, 4.589], [1.594, 0.643, 4.604], [4.785, 7.793, 4.59], [4.781, 5.838, 4.604], [4.781, 2.6, 4.59], [4.784, 0.644, 4.6], [4.792, 10.39, 6.424], [4.777, 5.197, 6.432], [1.599, 10.39, 6.432], [1.59, 5.195, 6.433], [1.582, 3.24, 6.439], [1.606, 8.435, 6.439], [4.768, 3.242, 6.442], [4.796, 8.434, 6.443], [3.2, 0.646, 7.349], [6.372, 5.841, 7.36], [3.201, 7.786, 7.335], [6.364, 2.594, 7.335], [3.183, 5.831, 7.37], [6.379, 0.637, 7.368], [0.017, 7.794, 7.344], [3.172, 2.601, 7.345], [3.223, 10.386, 9.16], [6.346, 5.191, 9.175], [3.184, 5.185, 9.199], [6.334, 3.245, 9.177], [3.214, 8.435, 9.182], [0.014, 10.384, 9.196], [3.138, 3.239, 9.211], [0.051, 8.434, 9.209], [1.627, 0.664, 10.047], [4.769, 5.851, 10.096], [4.81, 7.834, 10.112], [1.574, 5.808, 10.117], [4.8, 0.658, 10.122], [4.752, 2.622, 10.117], [1.533, 2.624, 10.14], [1.64, 7.775, 10.138], [1.809, 0.19, 11.877], [1.442, 5.063, 11.89], [4.715, 0.199, 12.018], [4.815, 5.826, 12.047], [2.194, 8.202, 12.558], [5.166, 8.245, 12.588], [4.542, 3.178, 12.555], [0.812, 2.728, 12.651], [0.533, 6.374, 13.854], [3.142, 1.356, 13.77], [3.124, 4.992, 13.828], [0.428, 10.236, 13.946], [5.579, 1.89, 14.741], [5.47, 4.627, 14.994], [5.454, 8.335, 15.111], [2.146, 3.15, 15.547], [2.295, 6.62, 15.742], [2.302, 10.013, 15.713], [6.287, 3.057, 16.982], [6.222, 6.523, 16.842], [6.244, 10.176, 16.918], [3.749, 4.787, 17.001], [3.739, 8.323, 16.998], [3.828, 1.475, 16.726], [1.368, 4.855, 18.095], [1.302, 8.306, 18.058], [1.574, 1.407, 18.073], [4.561, 3.025, 18.941], [4.625, 6.596, 18.904], [4.495, 10.163, 18.857], [0.572, 3.187, 20.107], [0.59, 6.549, 20.082], [0.593, 10.067, 19.992], [3.089, 4.851, 20.038], [3.015, 8.347, 20.059], [2.962, 1.392, 20.23], [5.352, 4.841, 21.449], [5.423, 8.411, 21.167], [5.429, 1.314, 21.222]]}, "structure_relaxed_in_r2scan": {"lattice_angstrom": [[6.377, 0.0, 0.0], [0.0, 10.388, 0.0], [-0.096, 4.471, 36.586]], "species": ["Ga", "Ga", "Ga", "Au", "Au", "Au", "Au", "Au", "Ga", "Au", "Ga", "Ga", "Ga", "Ga", "Ga", "Ga", "N", "Ga", "N", "N", "N", "Ga", "N", "N", "Ga", "N", "Ga", "Ga", "Ga", "N", "Ga", "Ga", "N", "Ga", "N", "N", "N", "Ga", "N", "N", "N", "N", "Ga", "Ga", "Ga", "Ga", "Ga", "N", "Ga", "N", "Ga", "N", "Ga", "N", "Ga", "N", "Ga", "N", "Ga", "N", "Ga", "N", "Ga", "N", "Ga", "N", "Ga", "N", "Ga", "N", "Ga", "N", "Ga", "N", "Ga", "N", "Ga", "N", "Ga", "N", "Ga", "N", "Ga", "N", "Ga", "N", "Ga", "N", "Ga", "N", "Ga", "N", "Ga", "N", "Ga", "N", "Ga", "N", "Ga", "N", "Ga", "N", "Ga", "N", "Ga", "N", "Ga", "N", "Ga", "N", "Ga", "Ga", "Ga", "Ga", "N", "N", "N", "N", "N", "N", "Ga", "Ga", "N", "N", "Ga", "Ga", "Ga", "Ga", "Ga", "N", "N", "Ga", "N", "N", "N", "N", "Ga", "N", "N", "Ga", "Ga", "Ga", "Ga", "Ga", "Ga", "Ga", "Au", "Au", "Ga", "Au", "Au", "Au", "Au", "Au", "Ga", "Ga", "Ga", "Ga", "Ga", "Ga", "Au", "Au", "Au", "Au", "Au", "Au", "Ga", "Ga", "Ga", "Ga", "Ga", "Ga", "Au", "Au", "Au", "Au", "Au", "Au", "Ga", "Ga", "Ga"], "cartesian_positions_angstrom": [[2.604, 1.969, -14.616], [2.62, 9.188, -14.516], [1.647, 5.515, -14.35], [3.603, 6.989, -13.483], [0.065, 2.264, -13.655], [6.52, 8.981, -13.62], [3.754, 4.067, -13.596], [4.224, 0.276, -12.79], [1.571, 0.488, -12.53], [6.174, 5.652, -12.368], [1.643, 3.488, -12.12], [1.607, 7.625, -11.963], [4.929, 8.186, -11.86], [4.724, 2.58, -11.859], [4.715, 10.472, -10.158], [4.831, 5.229, -10.19], [1.602, 8.405, -10.114], [1.559, 10.399, -10.176], [1.596, 3.338, -10.133], [4.803, 8.511, -9.999], [4.778, 3.263, -10.069], [1.503, 5.293, -10.083], [3.196, 5.861, -9.28], [6.342, 0.672, -9.22], [3.191, 7.814, -9.194], [3.133, 0.677, -9.186], [0.021, 2.62, -9.218], [3.152, 2.63, -9.204], [0.017, 7.827, -9.142], [6.336, 5.884, -9.096], [3.189, 5.211, -7.389], [6.36, 10.417, -7.368], [3.185, 8.443, -7.349], [3.173, 10.402, -7.362], [0.003, 3.246, -7.36], [3.179, 3.261, -7.362], [0.007, 8.466, -7.319], [6.366, 5.198, -7.308], [1.581, 0.656, -6.439], [1.605, 5.847, -6.438], [4.767, 0.655, -6.439], [4.762, 5.849, -6.43], [4.78, 7.807, -6.433], [4.776, 2.607, -6.45], [1.598, 7.805, -6.426], [1.592, 2.609, -6.437], [4.782, 0.007, -4.602], [4.782, 8.438, -4.593], [4.776, 5.196, -4.596], [4.782, 3.241, -4.604], [1.592, 0.006, -4.602], [1.596, 8.438, -4.589], [1.6, 5.198, -4.599], [1.594, 3.244, -4.596], [3.188, 7.792, -3.682], [3.188, 5.836, -3.682], [3.188, 2.599, -3.682], [3.188, 0.642, -3.682], [6.377, 7.792, -3.682], [6.377, 5.836, -3.682], [6.377, 2.599, -3.682], [6.377, 0.642, -3.682], [6.377, 0.002, -1.841], [6.377, 8.433, -1.841], [6.377, 5.196, -1.841], [6.377, 3.239, -1.841], [3.188, 0.002, -1.841], [3.188, 8.433, -1.841], [3.188, 5.196, -1.841], [3.188, 3.239, -1.841], [4.783, 7.792, -0.92], [4.783, 5.836, -0.92], [4.783, 2.599, -0.92], [4.783, 0.642, -0.92], [1.594, 7.792, -0.92], [1.594, 5.836, -0.92], [1.594, 2.599, -0.92], [1.594, 0.642, -0.92], [1.594, 0.002, 0.92], [1.594, 8.433, 0.92], [1.594, 5.196, 0.92], [1.594, 3.239, 0.92], [4.783, 0.002, 0.92], [4.783, 8.433, 0.92], [4.783, 5.196, 0.92], [4.783, 3.239, 0.92], [6.377, 7.792, 1.841], [6.377, 5.836, 1.841], [6.377, 2.599, 1.841], [6.377, 0.642, 1.841], [3.188, 7.792, 1.841], [3.188, 5.836, 1.841], [3.188, 2.599, 1.841], [3.188, 0.642, 1.841], [3.188, 0.002, 3.682], [3.188, 8.433, 3.682], [3.188, 5.196, 3.682], [3.188, 3.239, 3.682], [6.377, 0.002, 3.682], [6.377, 8.433, 3.682], [6.377, 5.196, 3.682], [6.377, 3.239, 3.682], [1.595, 7.792, 4.597], [1.594, 5.836, 4.599], [1.593, 2.599, 4.602], [1.594, 0.643, 4.6], [4.784, 7.793, 4.6], [4.781, 5.837, 4.597], [4.78, 2.6, 4.602], [4.784, 0.644, 4.597], [4.789, 10.392, 6.436], [4.776, 5.198, 6.436], [1.596, 10.393, 6.442], [1.59, 5.195, 6.441], [1.58, 3.24, 6.441], [1.604, 8.437, 6.431], [4.766, 3.242, 6.442], [4.794, 8.436, 6.439], [3.197, 0.651, 7.348], [6.371, 5.845, 7.346], [3.196, 7.791, 7.349], [6.358, 2.596, 7.36], [3.184, 5.836, 7.36], [6.377, 0.641, 7.364], [0.017, 7.8, 7.358], [3.171, 2.605, 7.37], [3.215, 10.401, 9.178], [6.343, 5.199, 9.177], [3.187, 5.193, 9.206], [6.326, 3.252, 9.186], [3.206, 8.449, 9.176], [0.002, 10.395, 9.214], [3.136, 3.248, 9.217], [0.049, 8.446, 9.202], [1.614, 0.676, 10.058], [4.772, 5.864, 10.09], [4.8, 7.841, 10.111], [1.575, 5.828, 10.09], [4.794, 0.676, 10.123], [4.741, 2.65, 10.172], [1.526, 2.641, 10.163], [1.635, 7.797, 10.162], [1.801, 0.239, 11.907], [1.443, 5.08, 11.862], [4.695, 0.191, 12.028], [4.828, 5.814, 12.071], [2.187, 8.218, 12.576], [5.198, 8.247, 12.547], [4.644, 3.176, 12.607], [0.923, 2.771, 12.694], [0.501, 6.348, 13.8], [3.154, 1.34, 13.766], [3.098, 4.932, 13.788], [0.374, 10.247, 13.91], [5.567, 1.883, 14.751], [5.51, 4.559, 14.948], [5.517, 8.29, 15.094], [2.139, 3.121, 15.532], [2.285, 6.686, 15.638], [2.287, 9.966, 15.662], [6.291, 3.043, 16.97], [6.242, 6.469, 16.812], [6.276, 10.128, 16.867], [3.73, 4.829, 16.856], [3.788, 8.308, 16.924], [3.838, 1.421, 16.702], [1.393, 4.825, 18.073], [1.341, 8.248, 17.995], [1.596, 1.388, 18.057], [4.564, 2.962, 18.903], [4.651, 6.548, 18.859], [4.518, 10.159, 18.807], [0.631, 3.109, 20.06], [0.664, 6.535, 20.059], [0.593, 10.048, 19.864], [3.119, 4.795, 19.974], [3.031, 8.332, 19.969], [2.992, 1.303, 20.238], [5.395, 4.84, 21.254], [5.41, 8.364, 21.048], [5.426, 1.275, 21.23]]}}, {"contact_face": "(100)", "contact_strains_percent": [1.8, -5.2], "area_angstrom2": 66.2, "formula": "Au25Ga92N64", "electron_barrier_eV": 1.01, "hole_barrier_eV": 2.14, "interface_energy_J_per_m2": 1.06, "rough_electron_barriers_at_the_semiconductors_upper_and_lower_faces_from_the_field_in_its_middle_eV": [0.93, 1.1], "k_mesh": [4, 4, 1], "largest_force_eV_per_angstrom": 0.099, "relaxation_settled": true, "thickest_mixed_layer_angstrom": 0.0, "contact_atoms": 53, "contact_atoms_over_3.6_angstrom_from_the_semiconductors": 36, "structure_from_the_learned_potential": {"lattice_angstrom": [[3.188, 5.194, 0.0], [-9.565, 5.194, 0.0], [-0.123, -0.673, 36.781]], "species": ["Ga", "Ga", "Ga", "Au", "Au", "Au", "Au", "Ga", "Au", "Au", "Ga", "Ga", "Ga", "Ga", "Ga", "N", "Ga", "Ga", "N", "N", "Ga", "N", "N", "Ga", "N", "N", "N", "Ga", "Ga", "Ga", "Ga", "N", "Ga", "N", "Ga", "Ga", "N", "N", "N", "N", "N", "N", "Ga", "Ga", "Ga", "Ga", "Ga", "N", "Ga", "N", "Ga", "N", "Ga", "N", "Ga", "N", "Ga", "N", "Ga", "N", "Ga", "N", "Ga", "N", "Ga", "N", "Ga", "N", "Ga", "N", "Ga", "N", "Ga", "N", "Ga", "N", "Ga", "N", "Ga", "N", "Ga", "N", "Ga", "N", "Ga", "N", "Ga", "N", "Ga", "N", "Ga", "N", "Ga", "N", "Ga", "N", "Ga", "N", "Ga", "N", "Ga", "N", "Ga", "N", "Ga", "N", "Ga", "N", "Ga", "N", "Ga", "Ga", "Ga", "Ga", "N", "N", "N", "N", "N", "N", "Ga", "N", "Ga", "N", "Ga", "Ga", "Ga", "Ga", "Ga", "N", "Ga", "N", "N", "N", "N", "N", "N", "N", "Ga", "Ga", "Ga", "Ga", "Ga", "Ga", "Ga", "Ga", "Au", "Au", "Au", "Au", "Ga", "Au", "Au", "Au", "Ga", "Ga", "Ga", "Ga", "Ga", "Ga", "Au", "Au", "Au", "Au", "Au", "Au", "Ga", "Ga", "Ga", "Ga", "Ga", "Ga", "Au", "Au", "Au", "Au", "Au", "Au", "Ga", "Ga", "Ga"], "cartesian_positions_angstrom": [[-5.201, 4.679, -14.766], [-8.364, 5.873, -14.838], [-2.681, 1.975, -14.577], [-3.216, 7.801, -13.825], [-0.231, 2.644, -13.672], [-6.523, 9.03, -13.681], [-1.126, 5.763, -12.755], [1.597, 5.73, -12.607], [-7.179, 5.326, -12.586], [-4.163, 5.478, -12.505], [-1.963, 3.441, -12.026], [-4.94, 7.891, -11.949], [-7.914, 7.684, -11.963], [-4.606, 2.988, -11.97], [1.605, 5.173, -10.163], [1.582, 3.196, -10.147], [-7.929, 5.173, -10.139], [-1.549, 5.277, -10.118], [-1.63, 3.3, -10.093], [-4.817, 8.405, -10.082], [-4.764, 5.181, -10.059], [-4.81, 3.224, -10.039], [0.019, 0.624, -9.247], [-0.031, 2.585, -9.245], [0.044, 5.847, -9.192], [-3.163, 5.841, -9.177], [-6.362, 5.818, -9.166], [-6.404, 7.766, -9.17], [-3.211, 7.779, -9.172], [-3.179, 2.605, -9.17], [-6.372, 10.387, -7.367], [-0.006, 3.222, -7.395], [0.009, 5.181, -7.35], [-6.388, 8.43, -7.36], [-3.176, 5.189, -7.328], [-6.374, 5.181, -7.321], [-3.198, 8.423, -7.344], [-3.19, 3.236, -7.342], [1.602, 5.829, -6.45], [-7.976, 5.834, -6.442], [-1.581, 5.831, -6.437], [-4.778, 5.832, -6.432], [-7.983, 7.791, -6.44], [-1.59, 2.593, -6.436], [-1.595, 7.787, -6.426], [-4.792, 7.789, -6.425], [-1.591, 5.192, -4.589], [-1.593, 3.236, -4.606], [1.596, 5.195, -4.596], [1.591, 3.238, -4.608], [-4.781, 5.193, -4.586], [-4.784, 3.238, -4.599], [-7.973, 5.196, -4.592], [-4.786, 8.434, -4.6], [-3.188, 2.599, -3.682], [0.0, 5.836, -3.682], [0.0, 2.599, -3.682], [0.0, 0.642, -3.682], [-3.188, 7.792, -3.682], [-3.188, 5.836, -3.682], [-6.377, 7.792, -3.682], [-6.377, 5.836, -3.682], [0.0, 5.196, -1.841], [0.0, 3.239, -1.841], [0.0, 0.002, -1.841], [-6.377, 8.433, -1.841], [-3.188, 5.196, -1.841], [-3.188, 3.239, -1.841], [-6.377, 5.196, -1.841], [-3.188, 8.433, -1.841], [-1.594, 2.599, -0.92], [1.594, 5.836, -0.92], [1.594, 2.599, -0.92], [-7.971, 5.836, -0.92], [-4.783, 2.599, -0.92], [-1.594, 5.836, -0.92], [-4.783, 7.792, -0.92], [-4.783, 5.836, -0.92], [1.594, 5.196, 0.92], [1.594, 3.239, 0.92], [-7.971, 5.196, 0.92], [-4.783, 8.433, 0.92], [-1.594, 5.196, 0.92], [-1.594, 3.239, 0.92], [-4.783, 5.196, 0.92], [-4.783, 3.239, 0.92], [0.0, 2.599, 1.841], [0.0, 0.642, 1.841], [-6.377, 7.792, 1.841], [-6.377, 5.836, 1.841], [-3.188, 2.599, 1.841], [0.0, 5.836, 1.841], [-3.188, 7.792, 1.841], [-3.188, 5.836, 1.841], [0.0, 0.002, 3.682], [-6.377, 8.433, 3.682], [-6.377, 5.196, 3.682], [-3.188, 8.433, 3.682], [0.0, 5.196, 3.682], [0.0, 3.239, 3.682], [-3.188, 5.196, 3.682], [-3.188, 3.239, 3.682], [1.596, 2.598, 4.586], [-7.972, 5.836, 4.603], [-4.782, 7.792, 4.591], [-4.786, 5.836, 4.602], [-1.596, 2.602, 4.593], [1.594, 5.84, 4.599], [-4.78, 2.602, 4.598], [-1.594, 5.839, 4.602], [1.593, 5.197, 6.424], [-4.79, 5.196, 6.432], [-7.97, 5.193, 6.431], [-1.591, 5.203, 6.431], [1.6, 3.241, 6.432], [-4.781, 8.432, 6.44], [-1.595, 3.245, 6.445], [-4.776, 3.239, 6.455], [-3.196, 5.836, 7.34], [-0.003, 0.642, 7.353], [0.006, 2.598, 7.324], [0.008, 5.84, 7.358], [-6.374, 7.787, 7.337], [-6.385, 5.833, 7.371], [-3.188, 7.792, 7.349], [-3.18, 2.601, 7.368], [-3.19, 5.204, 9.163], [-6.391, 10.381, 9.171], [-0.002, 5.204, 9.188], [0.023, 3.245, 9.167], [-6.387, 5.188, 9.207], [-3.197, 8.444, 9.199], [-6.376, 8.433, 9.194], [-3.162, 3.252, 9.252], [-1.599, 5.895, 10.008], [-4.791, 5.826, 10.085], [-8.002, 5.827, 10.113], [1.595, 5.851, 10.116], [-7.967, 7.778, 10.096], [-1.6, 7.839, 10.141], [-4.781, 7.79, 10.13], [-1.551, 2.619, 10.153], [1.645, 5.18, 11.934], [-1.876, 5.634, 11.922], [-8.135, 5.315, 11.991], [-4.503, 5.456, 12.004], [-0.491, 3.48, 12.312], [-4.668, 8.055, 12.656], [-7.39, 7.921, 12.627], [-5.09, 2.954, 12.711], [-2.748, 3.402, 13.418], [0.011, 5.965, 13.796], [-0.207, 1.105, 13.825], [-6.373, 5.312, 13.873], [1.122, 3.664, 14.888], [-2.124, 5.234, 15.118], [-5.202, 7.3, 15.053], [-2.149, 1.797, 15.887], [-5.368, 3.348, 15.428], [-8.431, 5.048, 15.622], [-0.199, 4.917, 16.962], [-3.407, 6.676, 16.85], [-6.649, 8.455, 16.902], [-3.241, 3.789, 17.046], [-6.158, 5.489, 16.894], [0.232, 2.052, 16.742], [-1.19, 7.015, 18.197], [-4.309, 8.732, 18.072], [2.14, 5.427, 18.11], [-1.28, 3.447, 18.85], [-4.264, 5.256, 18.989], [-7.709, 7.038, 18.83], [0.064, 5.417, 19.896], [-3.03, 7.276, 20.08], [-6.319, 8.983, 19.933], [-3.413, 3.148, 20.423], [-6.663, 5.013, 19.997], [-0.356, 1.529, 20.263], [-2.192, 5.112, 21.532], [-5.406, 6.914, 21.251], [0.969, 3.528, 21.39]]}, "structure_relaxed_in_r2scan": {"lattice_angstrom": [[3.188, 5.194, 0.0], [-9.565, 5.194, 0.0], [-0.044, -0.45, 36.866]], "species": ["Ga", "Ga", "Ga", "Au", "Au", "Au", "Au", "Ga", "Au", "Au", "Ga", "Ga", "Ga", "Ga", "Ga", "N", "Ga", "Ga", "N", "N", "Ga", "N", "N", "Ga", "N", "N", "N", "Ga", "Ga", "Ga", "Ga", "N", "Ga", "N", "Ga", "Ga", "N", "N", "N", "N", "N", "N", "Ga", "Ga", "Ga", "Ga", "Ga", "N", "Ga", "N", "Ga", "N", "Ga", "N", "Ga", "N", "Ga", "N", "Ga", "N", "Ga", "N", "Ga", "N", "Ga", "N", "Ga", "N", "Ga", "N", "Ga", "N", "Ga", "N", "Ga", "N", "Ga", "N", "Ga", "N", "Ga", "N", "Ga", "N", "Ga", "N", "Ga", "N", "Ga", "N", "Ga", "N", "Ga", "N", "Ga", "N", "Ga", "N", "Ga", "N", "Ga", "N", "Ga", "N", "Ga", "N", "Ga", "N", "Ga", "N", "Ga", "Ga", "Ga", "Ga", "N", "N", "N", "N", "N", "N", "Ga", "N", "Ga", "N", "Ga", "Ga", "Ga", "Ga", "Ga", "N", "Ga", "N", "N", "N", "N", "N", "N", "N", "Ga", "Ga", "Ga", "Ga", "Ga", "Ga", "Ga", "Ga", "Au", "Au", "Au", "Au", "Ga", "Au", "Au", "Au", "Ga", "Ga", "Ga", "Ga", "Ga", "Ga", "Au", "Au", "Au", "Au", "Au", "Au", "Ga", "Ga", "Ga", "Ga", "Ga", "Ga", "Au", "Au", "Au", "Au", "Au", "Au", "Ga", "Ga", "Ga"], "cartesian_positions_angstrom": [[-5.176, 4.441, -14.898], [-8.376, 5.65, -15.062], [-2.674, 1.855, -14.624], [-3.138, 7.63, -13.727], [-0.203, 2.484, -13.72], [-6.684, 8.888, -13.78], [-1.182, 5.722, -12.725], [1.564, 5.665, -12.61], [-7.875, 5.385, -12.587], [-4.82, 5.574, -12.644], [-1.856, 3.354, -12.01], [-4.881, 8.015, -11.927], [-7.946, 7.756, -11.873], [-4.457, 3.055, -12.021], [1.617, 5.231, -10.155], [1.599, 3.252, -10.081], [-7.94, 5.218, -10.102], [-1.53, 5.276, -10.139], [-1.588, 3.301, -10.056], [-4.784, 8.442, -10.043], [-4.77, 5.238, -10.135], [-4.764, 3.267, -10.075], [0.014, 0.656, -9.192], [-0.011, 2.607, -9.193], [0.042, 5.872, -9.184], [-3.153, 5.86, -9.224], [-6.352, 5.847, -9.167], [-6.374, 7.792, -9.149], [-3.162, 7.803, -9.198], [-3.169, 2.63, -9.172], [-6.37, 10.399, -7.349], [0.007, 3.246, -7.35], [0.014, 5.201, -7.354], [-6.374, 8.445, -7.331], [-3.17, 5.206, -7.367], [-6.362, 5.191, -7.339], [-3.18, 8.435, -7.349], [-3.181, 3.255, -7.335], [1.603, 5.844, -6.434], [-7.962, 5.84, -6.435], [-1.582, 5.843, -6.442], [-4.765, 5.841, -6.44], [-7.97, 7.795, -6.427], [-1.587, 2.607, -6.43], [-1.586, 7.798, -6.431], [-4.772, 7.796, -6.431], [-1.593, 5.197, -4.599], [-1.592, 3.242, -4.594], [1.595, 5.197, -4.596], [1.594, 3.242, -4.593], [-4.779, 5.196, -4.598], [-4.783, 3.241, -4.594], [-7.971, 5.196, -4.595], [-4.782, 8.435, -4.595], [-3.188, 2.599, -3.682], [0.0, 5.836, -3.682], [0.0, 2.599, -3.682], [0.0, 0.642, -3.682], [-3.188, 7.792, -3.682], [-3.188, 5.836, -3.682], [-6.377, 7.792, -3.682], [-6.377, 5.836, -3.682], [0.0, 5.196, -1.841], [0.0, 3.239, -1.841], [0.0, 0.002, -1.841], [-6.377, 8.433, -1.841], [-3.188, 5.196, -1.841], [-3.188, 3.239, -1.841], [-6.377, 5.196, -1.841], [-3.188, 8.433, -1.841], [-1.594, 2.599, -0.92], [1.594, 5.836, -0.92], [1.594, 2.599, -0.92], [-7.971, 5.836, -0.92], [-4.783, 2.599, -0.92], [-1.594, 5.836, -0.92], [-4.783, 7.792, -0.92], [-4.783, 5.836, -0.92], [1.594, 5.196, 0.92], [1.594, 3.239, 0.92], [-7.971, 5.196, 0.92], [-4.783, 8.433, 0.92], [-1.594, 5.196, 0.92], [-1.594, 3.239, 0.92], [-4.783, 5.196, 0.92], [-4.783, 3.239, 0.92], [0.0, 2.599, 1.841], [0.0, 0.642, 1.841], [-6.377, 7.792, 1.841], [-6.377, 5.836, 1.841], [-3.188, 2.599, 1.841], [0.0, 5.836, 1.841], [-3.188, 7.792, 1.841], [-3.188, 5.836, 1.841], [0.0, 0.002, 3.682], [-6.377, 8.433, 3.682], [-6.377, 5.196, 3.682], [-3.188, 8.433, 3.682], [0.0, 5.196, 3.682], [0.0, 3.239, 3.682], [-3.188, 5.196, 3.682], [-3.188, 3.239, 3.682], [1.596, 2.596, 4.588], [-7.971, 5.835, 4.6], [-4.782, 7.791, 4.595], [-4.786, 5.836, 4.599], [-1.596, 2.6, 4.594], [1.595, 5.839, 4.595], [-4.781, 2.601, 4.601], [-1.593, 5.839, 4.596], [1.592, 5.194, 6.426], [-4.792, 5.197, 6.436], [-7.97, 5.193, 6.436], [-1.591, 5.203, 6.432], [1.601, 3.239, 6.425], [-4.783, 8.433, 6.438], [-1.598, 3.245, 6.437], [-4.778, 3.241, 6.451], [-3.196, 5.843, 7.329], [-0.004, 0.642, 7.346], [0.004, 2.598, 7.322], [0.008, 5.842, 7.348], [-6.376, 7.786, 7.345], [-6.386, 5.835, 7.37], [-3.19, 7.796, 7.355], [-3.182, 2.599, 7.368], [-3.186, 5.214, 9.161], [-6.394, 10.386, 9.174], [-0.007, 5.203, 9.191], [0.023, 3.247, 9.147], [-6.385, 5.195, 9.223], [-3.202, 8.452, 9.196], [-6.38, 8.434, 9.19], [-3.16, 3.261, 9.228], [-1.598, 5.906, 10.002], [-4.783, 5.833, 10.09], [-8.005, 5.831, 10.12], [1.588, 5.848, 10.116], [-7.977, 7.789, 10.1], [-1.594, 7.852, 10.126], [-4.788, 7.799, 10.135], [-1.556, 2.616, 10.138], [1.647, 5.168, 11.948], [-1.869, 5.688, 11.94], [-8.16, 5.306, 12.004], [-4.452, 5.491, 12.019], [-0.537, 3.525, 12.246], [-4.722, 8.068, 12.656], [-7.483, 7.87, 12.626], [-5.097, 3.017, 12.658], [-2.745, 3.276, 13.405], [-0.015, 5.902, 13.819], [-0.231, 1.153, 13.853], [-6.345, 5.32, 13.842], [1.069, 3.597, 14.906], [-2.196, 5.155, 15.055], [-5.175, 7.278, 15.07], [-2.221, 1.807, 15.883], [-5.281, 3.346, 15.424], [-8.436, 4.977, 15.524], [-0.263, 4.946, 16.954], [-3.377, 6.661, 16.79], [-6.671, 8.448, 16.866], [-3.237, 3.805, 17.104], [-6.228, 5.496, 16.837], [0.187, 2.019, 16.753], [-1.251, 7.046, 18.267], [-4.281, 8.694, 18.063], [2.103, 5.386, 18.119], [-1.227, 3.489, 18.865], [-4.232, 5.383, 18.981], [-7.686, 7.027, 18.8], [0.093, 5.471, 19.964], [-3.039, 7.301, 20.253], [-6.279, 8.907, 19.96], [-3.369, 3.184, 20.39], [-6.6, 4.995, 19.95], [-0.34, 1.497, 20.24], [-2.119, 5.13, 21.588], [-5.339, 6.807, 21.489], [0.971, 3.506, 21.325]]}}, {"contact_face": "(001)", "contact_strains_percent": [2.9, -4.0], "area_angstrom2": 66.2, "formula": "Au25Ga91N64", "electron_barrier_eV": 1.12, "hole_barrier_eV": 2.03, "interface_energy_J_per_m2": 1.14, "k_mesh": [4, 4, 1], "largest_force_eV_per_angstrom": 0.068, "relaxation_settled": true, "thickest_mixed_layer_angstrom": 0.0, "contact_atoms": 52, "contact_atoms_over_3.6_angstrom_from_the_semiconductors": 36, "structure_from_the_learned_potential": {"lattice_angstrom": [[6.377, 0.0, 0.0], [0.0, 10.388, 0.0], [-0.517, -4.639, 36.787]], "species": ["Ga", "Ga", "Ga", "Au", "Au", "Au", "Au", "Au", "Ga", "Au", "Ga", "Ga", "Ga", "Ga", "Ga", "Ga", "Ga", "Ga", "N", "N", "N", "N", "N", "N", "N", "Ga", "N", "Ga", "Ga", "Ga", "Ga", "Ga", "Ga", "N", "N", "Ga", "N", "N", "N", "N", "N", "N", "Ga", "Ga", "Ga", "Ga", "Ga", "N", "Ga", "N", "Ga", "N", "Ga", "N", "Ga", "N", "Ga", "N", "Ga", "N", "Ga", "N", "Ga", "N", "Ga", "N", "Ga", "N", "Ga", "N", "Ga", "N", "Ga", "N", "Ga", "N", "Ga", "N", "Ga", "N", "Ga", "N", "Ga", "N", "Ga", "N", "Ga", "N", "Ga", "N", "Ga", "N", "Ga", "N", "Ga", "N", "Ga", "N", "Ga", "N", "Ga", "N", "Ga", "N", "Ga", "N", "Ga", "N", "Ga", "N", "Ga", "Ga", "Ga", "Ga", "N", "N", "N", "N", "N", "N", "Ga", "N", "N", "Ga", "Ga", "Ga", "Ga", "Ga", "N", "Ga", "Ga", "N", "N", "N", "N", "N", "N", "Ga", "N", "Ga", "Ga", "Ga", "Ga", "Ga", "Ga", "Ga", "Au", "Au", "Au", "Au", "Au", "Au", "Ga", "Au", "Ga", "Ga", "Ga", "Ga", "Ga", "Au", "Au", "Au", "Au", "Au", "Au", "Ga", "Ga", "Ga", "Ga", "Ga", "Ga", "Au", "Au", "Au", "Au", "Au", "Au", "Ga", "Ga", "Ga"], "cartesian_positions_angstrom": [[5.288, 0.471, -15.123], [5.211, 4.067, -14.892], [5.205, 6.995, -14.887], [3.052, 8.805, -13.922], [0.132, 2.242, -13.585], [-0.021, 8.979, -13.555], [1.693, 5.46, -12.704], [4.94, 5.471, -12.723], [1.72, 0.393, -12.591], [4.376, 0.514, -12.58], [1.946, 3.024, -11.986], [4.569, 2.959, -11.954], [1.577, 7.823, -11.942], [4.685, 7.897, -11.956], [1.602, 5.21, -10.145], [1.589, 10.384, -10.116], [4.796, 5.212, -10.16], [4.749, 10.398, -10.123], [1.6, 8.415, -10.098], [1.617, 3.236, -10.067], [4.762, 8.433, -10.095], [4.786, 3.253, -10.04], [6.384, 5.838, -9.212], [6.356, 0.63, -9.22], [3.199, 5.834, -9.212], [0.011, 2.587, -9.21], [3.174, 0.638, -9.169], [-0.008, 7.781, -9.194], [3.184, 7.775, -9.171], [3.197, 2.592, -9.149], [0.003, 5.183, -7.362], [3.192, 5.19, -7.356], [6.37, 10.386, -7.352], [0.006, 3.226, -7.365], [6.374, 8.429, -7.368], [3.184, 10.381, -7.329], [3.185, 8.426, -7.35], [3.191, 3.238, -7.33], [4.788, 5.833, -6.448], [1.594, 5.833, -6.447], [4.782, 0.64, -6.436], [1.584, 0.639, -6.438], [4.791, 2.599, -6.428], [4.784, 7.788, -6.432], [1.589, 7.788, -6.433], [1.592, 2.598, -6.427], [4.784, 0.001, -4.592], [4.783, 8.432, -4.603], [4.784, 5.196, -4.597], [4.784, 3.24, -4.598], [1.592, 0.0, -4.592], [1.592, 8.431, -4.603], [1.595, 5.195, -4.597], [1.593, 3.239, -4.598], [3.188, 7.792, -3.682], [3.188, 5.836, -3.682], [3.188, 2.599, -3.682], [3.188, 0.642, -3.682], [6.377, 7.792, -3.682], [6.377, 5.836, -3.682], [6.377, 2.599, -3.682], [6.377, 0.642, -3.682], [6.377, 0.002, -1.841], [6.377, 8.433, -1.841], [6.377, 5.196, -1.841], [6.377, 3.239, -1.841], [3.188, 0.002, -1.841], [3.188, 8.433, -1.841], [3.188, 5.196, -1.841], [3.188, 3.239, -1.841], [4.783, 7.792, -0.92], [4.783, 5.836, -0.92], [4.783, 2.599, -0.92], [4.783, 0.642, -0.92], [1.594, 7.792, -0.92], [1.594, 5.836, -0.92], [1.594, 2.599, -0.92], [1.594, 0.642, -0.92], [1.594, 0.002, 0.92], [1.594, 8.433, 0.92], [1.594, 5.196, 0.92], [1.594, 3.239, 0.92], [4.783, 0.002, 0.92], [4.783, 8.433, 0.92], [4.783, 5.196, 0.92], [4.783, 3.239, 0.92], [6.377, 7.792, 1.841], [6.377, 5.836, 1.841], [6.377, 2.599, 1.841], [6.377, 0.642, 1.841], [3.188, 7.792, 1.841], [3.188, 5.836, 1.841], [3.188, 2.599, 1.841], [3.188, 0.642, 1.841], [3.188, 0.002, 3.682], [3.188, 8.433, 3.682], [3.188, 5.196, 3.682], [3.188, 3.239, 3.682], [6.377, 0.002, 3.682], [6.377, 8.433, 3.682], [6.377, 5.196, 3.682], [6.377, 3.239, 3.682], [1.596, 7.794, 4.593], [1.594, 5.838, 4.605], [1.594, 2.601, 4.594], [1.592, 0.644, 4.601], [4.785, 7.794, 4.59], [4.784, 5.838, 4.603], [4.782, 2.601, 4.594], [4.781, 0.644, 4.6], [4.776, 10.395, 6.427], [1.586, 10.392, 6.427], [4.791, 5.194, 6.429], [1.596, 5.196, 6.433], [4.796, 8.437, 6.438], [1.604, 8.434, 6.444], [4.775, 3.24, 6.445], [1.589, 3.242, 6.443], [6.367, 0.645, 7.355], [3.176, 0.647, 7.351], [0.011, 7.789, 7.345], [3.198, 5.837, 7.35], [6.38, 5.835, 7.369], [3.207, 7.791, 7.339], [6.371, 2.604, 7.352], [3.179, 2.604, 7.357], [6.344, 10.39, 9.174], [3.169, 10.388, 9.169], [0.031, 8.432, 9.203], [3.21, 5.198, 9.169], [6.384, 5.198, 9.2], [6.362, 3.251, 9.198], [3.162, 3.249, 9.216], [3.239, 8.435, 9.189], [1.562, 0.642, 10.088], [4.748, 0.66, 10.068], [1.622, 5.874, 10.079], [1.565, 2.616, 10.173], [4.789, 5.846, 10.13], [1.644, 7.818, 10.123], [4.828, 7.808, 10.191], [4.769, 2.622, 10.136], [1.471, 10.306, 11.874], [1.783, 5.309, 11.902], [4.584, 0.228, 11.963], [4.756, 5.184, 11.954], [5.934, 8.564, 12.515], [3.041, 8.424, 12.364], [1.253, 2.988, 12.666], [4.714, 2.771, 12.677], [0.099, 6.051, 13.596], [3.27, 6.106, 13.872], [2.865, 1.347, 13.832], [0.327, 0.598, 14.101], [1.039, 8.173, 14.79], [1.174, 4.132, 14.988], [4.846, 9.598, 15.331], [4.956, 2.545, 15.28], [5.155, 6.118, 15.764], [3.122, 7.842, 16.243], [3.06, 0.875, 16.334], [3.282, 4.374, 16.391], [6.072, 8.079, 17.186], [6.212, 0.904, 16.966], [6.089, 4.09, 17.178], [1.779, 9.553, 17.784], [1.816, 2.627, 17.79], [1.728, 6.078, 17.662], [4.067, 7.742, 18.827], [4.076, 0.925, 18.772], [4.194, 4.335, 18.945], [6.166, 9.779, 19.622], [6.157, 2.321, 19.619], [6.164, 6.186, 19.407], [2.821, 9.508, 20.204], [2.694, 2.686, 20.291], [2.641, 6.006, 20.259], [1.035, 7.888, 21.121], [1.28, 0.781, 21.532], [0.678, 4.304, 20.98]]}, "structure_relaxed_in_r2scan": {"lattice_angstrom": [[6.377, 0.0, 0.0], [0.0, 10.388, 0.0], [-0.343, -4.639, 36.748]], "species": ["Ga", "Ga", "Ga", "Au", "Au", "Au", "Au", "Au", "Ga", "Au", "Ga", "Ga", "Ga", "Ga", "Ga", "Ga", "Ga", "Ga", "N", "N", "N", "N", "N", "N", "N", "Ga", "N", "Ga", "Ga", "Ga", "Ga", "Ga", "Ga", "N", "N", "Ga", "N", "N", "N", "N", "N", "N", "Ga", "Ga", "Ga", "Ga", "Ga", "N", "Ga", "N", "Ga", "N", "Ga", "N", "Ga", "N", "Ga", "N", "Ga", "N", "Ga", "N", "Ga", "N", "Ga", "N", "Ga", "N", "Ga", "N", "Ga", "N", "Ga", "N", "Ga", "N", "Ga", "N", "Ga", "N", "Ga", "N", "Ga", "N", "Ga", "N", "Ga", "N", "Ga", "N", "Ga", "N", "Ga", "N", "Ga", "N", "Ga", "N", "Ga", "N", "Ga", "N", "Ga", "N", "Ga", "N", "Ga", "N", "Ga", "N", "Ga", "Ga", "Ga", "Ga", "N", "N", "N", "N", "N", "N", "Ga", "N", "N", "Ga", "Ga", "Ga", "Ga", "Ga", "N", "Ga", "Ga", "N", "N", "N", "N", "N", "N", "Ga", "N", "Ga", "Ga", "Ga", "Ga", "Ga", "Ga", "Ga", "Au", "Au", "Au", "Au", "Au", "Au", "Ga", "Au", "Ga", "Ga", "Ga", "Ga", "Ga", "Au", "Au", "Au", "Au", "Au", "Au", "Ga", "Ga", "Ga", "Ga", "Ga", "Ga", "Au", "Au", "Au", "Au", "Au", "Au", "Ga", "Ga", "Ga"], "cartesian_positions_angstrom": [[5.341, 0.431, -15.052], [5.128, 4.093, -14.875], [5.06, 6.981, -14.881], [3.075, 8.78, -14.0], [0.122, 2.257, -13.571], [0.009, 8.933, -13.485], [1.558, 5.486, -12.71], [4.888, 5.5, -12.688], [1.718, 0.394, -12.645], [4.381, 0.46, -12.565], [1.962, 3.052, -12.005], [4.521, 2.931, -11.97], [1.652, 7.833, -11.921], [4.644, 7.946, -11.954], [1.602, 5.233, -10.156], [1.595, 10.404, -10.134], [4.797, 5.224, -10.154], [4.755, 10.415, -10.116], [1.619, 8.438, -10.075], [1.624, 3.256, -10.07], [4.763, 8.45, -10.073], [4.792, 3.262, -10.051], [6.386, 5.852, -9.204], [6.369, 0.646, -9.22], [3.2, 5.846, -9.202], [0.019, 2.604, -9.226], [3.174, 0.655, -9.168], [-0.001, 7.798, -9.202], [3.193, 7.788, -9.153], [3.2, 2.61, -9.158], [0.005, 5.19, -7.368], [3.194, 5.194, -7.36], [6.375, 10.393, -7.364], [0.008, 3.236, -7.362], [6.378, 8.438, -7.359], [3.185, 10.391, -7.338], [3.19, 8.438, -7.327], [3.194, 3.245, -7.325], [4.79, 5.837, -6.441], [1.597, 5.837, -6.443], [4.787, 0.646, -6.437], [1.587, 0.645, -6.436], [4.795, 2.603, -6.436], [4.79, 7.792, -6.432], [1.59, 7.792, -6.433], [1.593, 2.603, -6.434], [4.784, 0.002, -4.599], [4.785, 8.434, -4.594], [4.784, 5.195, -4.602], [4.785, 3.24, -4.594], [1.592, 0.002, -4.598], [1.592, 8.434, -4.595], [1.594, 5.195, -4.602], [1.593, 3.24, -4.593], [3.188, 7.792, -3.682], [3.188, 5.836, -3.682], [3.188, 2.599, -3.682], [3.188, 0.642, -3.682], [6.377, 7.792, -3.682], [6.377, 5.836, -3.682], [6.377, 2.599, -3.682], [6.377, 0.642, -3.682], [6.377, 0.002, -1.841], [6.377, 8.433, -1.841], [6.377, 5.196, -1.841], [6.377, 3.239, -1.841], [3.188, 0.002, -1.841], [3.188, 8.433, -1.841], [3.188, 5.196, -1.841], [3.188, 3.239, -1.841], [4.783, 7.792, -0.92], [4.783, 5.836, -0.92], [4.783, 2.599, -0.92], [4.783, 0.642, -0.92], [1.594, 7.792, -0.92], [1.594, 5.836, -0.92], [1.594, 2.599, -0.92], [1.594, 0.642, -0.92], [1.594, 0.002, 0.92], [1.594, 8.433, 0.92], [1.594, 5.196, 0.92], [1.594, 3.239, 0.92], [4.783, 0.002, 0.92], [4.783, 8.433, 0.92], [4.783, 5.196, 0.92], [4.783, 3.239, 0.92], [6.377, 7.792, 1.841], [6.377, 5.836, 1.841], [6.377, 2.599, 1.841], [6.377, 0.642, 1.841], [3.188, 7.792, 1.841], [3.188, 5.836, 1.841], [3.188, 2.599, 1.841], [3.188, 0.642, 1.841], [3.188, 0.002, 3.682], [3.188, 8.433, 3.682], [3.188, 5.196, 3.682], [3.188, 3.239, 3.682], [6.377, 0.002, 3.682], [6.377, 8.433, 3.682], [6.377, 5.196, 3.682], [6.377, 3.239, 3.682], [1.595, 7.795, 4.6], [1.594, 5.839, 4.594], [1.594, 2.599, 4.599], [1.594, 0.644, 4.599], [4.784, 7.794, 4.597], [4.784, 5.839, 4.591], [4.782, 2.6, 4.598], [4.784, 0.645, 4.595], [4.791, 10.396, 6.433], [1.595, 10.394, 6.44], [4.79, 5.2, 6.426], [1.595, 5.202, 6.431], [4.795, 8.441, 6.432], [1.603, 8.439, 6.44], [4.78, 3.245, 6.438], [1.592, 3.245, 6.438], [6.379, 0.647, 7.362], [3.195, 0.653, 7.341], [0.007, 7.802, 7.36], [3.196, 5.846, 7.329], [6.379, 5.847, 7.345], [3.205, 7.801, 7.351], [6.374, 2.601, 7.356], [3.186, 2.604, 7.357], [6.372, 10.397, 9.212], [3.212, 10.4, 9.172], [0.017, 8.448, 9.2], [3.199, 5.203, 9.156], [6.38, 5.206, 9.181], [6.365, 3.259, 9.187], [3.173, 3.255, 9.201], [3.226, 8.453, 9.184], [1.609, 0.666, 10.072], [4.786, 0.681, 10.099], [1.612, 5.858, 10.044], [1.576, 2.631, 10.144], [4.781, 5.857, 10.075], [1.625, 7.826, 10.108], [4.807, 7.834, 10.185], [4.775, 2.645, 10.146], [1.784, 10.466, 11.902], [1.705, 5.361, 11.913], [4.588, 0.314, 12.028], [4.756, 5.259, 11.914], [4.837, 8.318, 12.647], [1.828, 8.097, 12.582], [1.22, 2.987, 12.623], [4.699, 2.881, 12.686], [-0.007, 6.16, 13.635], [3.282, 5.977, 13.916], [2.85, 1.369, 13.862], [0.208, 0.491, 13.92], [0.866, 8.391, 14.986], [1.209, 4.258, 14.932], [4.594, 9.43, 15.11], [5.182, 2.519, 15.266], [5.15, 6.112, 15.849], [3.006, 7.676, 16.292], [3.192, 0.88, 16.303], [3.342, 4.215, 16.312], [6.03, 8.094, 17.265], [6.254, 0.732, 16.859], [6.232, 4.16, 17.217], [1.852, 9.521, 17.79], [1.812, 2.502, 17.777], [1.863, 5.899, 17.805], [4.057, 7.727, 18.87], [4.167, 0.88, 18.717], [4.216, 4.18, 18.844], [6.237, 9.732, 19.644], [6.15, 2.346, 19.581], [6.214, 6.189, 19.407], [2.884, 9.575, 20.218], [2.696, 2.565, 20.28], [2.864, 5.869, 20.304], [1.248, 7.785, 21.107], [1.219, 0.762, 21.504], [0.759, 4.31, 20.961]]}}, {"contact_face": "(001)", "contact_strains_percent": [2.4, -3.4], "area_angstrom2": 66.2, "formula": "Au24Ga87N64", "electron_barrier_eV": 1.12, "hole_barrier_eV": 2.04, "interface_energy_J_per_m2": 1.26, "k_mesh": [4, 4, 1], "largest_force_eV_per_angstrom": 0.06, "relaxation_settled": true, "thickest_mixed_layer_angstrom": 0.0, "contact_atoms": 47, "contact_atoms_over_3.6_angstrom_from_the_semiconductors": 31, "structure_from_the_learned_potential": {"lattice_angstrom": [[3.188, 5.194, 0.0], [-9.565, 5.194, 0.0], [1.705, -1.641, 35.506]], "species": ["Ga", "Ga", "Ga", "Ga", "Ga", "Au", "Au", "Au", "Au", "Au", "Au", "Ga", "Ga", "Ga", "Ga", "Ga", "Ga", "Ga", "N", "N", "N", "Ga", "N", "N", "N", "Ga", "N", "Ga", "N", "Ga", "Ga", "Ga", "Ga", "N", "N", "Ga", "Ga", "N", "N", "N", "N", "N", "N", "Ga", "Ga", "Ga", "Ga", "Ga", "N", "Ga", "N", "Ga", "N", "Ga", "N", "Ga", "N", "Ga", "N", "Ga", "N", "Ga", "N", "Ga", "N", "Ga", "N", "Ga", "N", "Ga", "N", "Ga", "N", "Ga", "N", "Ga", "N", "Ga", "N", "Ga", "N", "Ga", "N", "Ga", "N", "Ga", "N", "Ga", "N", "Ga", "N", "Ga", "N", "Ga", "N", "Ga", "N", "Ga", "N", "Ga", "N", "Ga", "N", "Ga", "N", "Ga", "N", "Ga", "N", "Ga", "N", "Ga", "Ga", "Ga", "Ga", "N", "N", "N", "N", "N", "N", "Ga", "Ga", "N", "Ga", "N", "Ga", "Ga", "Ga", "N", "N", "Ga", "N", "Ga", "N", "N", "N", "N", "N", "Ga", "Ga", "Ga", "Ga", "Ga", "Ga", "Ga", "Au", "Au", "Au", "Au", "Au", "Au", "Ga", "Ga", "Ga", "Ga", "Ga", "Au", "Au", "Au", "Au", "Au", "Au", "Ga", "Ga", "Ga", "Ga", "Ga", "Ga", "Au", "Au", "Au", "Au", "Au", "Au"], "cartesian_positions_angstrom": [[-4.068, 5.145, -15.154], [-7.674, 6.879, -15.088], [-0.703, 3.758, -14.776], [1.13, 6.599, -14.795], [-6.907, 4.221, -14.205], [-6.36, 8.698, -13.731], [-2.927, 7.04, -13.614], [-0.969, 5.253, -12.664], [-5.043, 5.24, -12.685], [-8.052, 5.922, -12.669], [1.912, 5.719, -12.528], [1.376, 3.122, -11.954], [-4.412, 2.776, -11.983], [-4.841, 7.702, -11.955], [-1.852, 2.928, -11.956], [-7.984, 5.213, -10.214], [-4.801, 5.155, -10.144], [-1.557, 5.19, -10.134], [-4.788, 8.414, -10.16], [1.571, 3.299, -10.03], [-4.774, 3.195, -10.081], [1.618, 5.245, -10.042], [-1.6, 3.243, -10.02], [-3.188, 5.816, -9.251], [-6.391, 5.823, -9.226], [-6.386, 7.777, -9.209], [0.003, 5.85, -9.169], [-3.196, 7.766, -9.225], [0.037, 0.652, -9.17], [-0.002, 2.599, -9.155], [-3.19, 2.598, -9.136], [-3.187, 5.194, -7.366], [-6.384, 5.183, -7.371], [-6.373, 8.421, -7.374], [-3.197, 8.417, -7.387], [-6.365, 10.378, -7.336], [0.0, 5.187, -7.325], [-0.001, 3.236, -7.327], [-3.192, 3.242, -7.324], [-4.787, 5.827, -6.459], [-1.601, 5.838, -6.444], [1.6, 5.832, -6.434], [-7.962, 5.828, -6.436], [-4.783, 7.784, -6.444], [-7.963, 7.786, -6.43], [-1.607, 7.795, -6.432], [-1.594, 2.595, -6.415], [-1.597, 5.198, -4.594], [-1.595, 3.242, -4.592], [1.596, 5.192, -4.589], [1.597, 3.236, -4.602], [-4.783, 5.198, -4.601], [-4.787, 3.24, -4.602], [-7.968, 5.192, -4.592], [-4.783, 8.428, -4.611], [-3.188, 2.599, -3.682], [0.0, 5.836, -3.682], [0.0, 2.599, -3.682], [0.0, 0.642, -3.682], [-3.188, 7.792, -3.682], [-3.188, 5.836, -3.682], [-6.377, 7.792, -3.682], [-6.377, 5.836, -3.682], [0.0, 5.196, -1.841], [0.0, 3.239, -1.841], [0.0, 0.002, -1.841], [-6.377, 8.433, -1.841], [-3.188, 5.196, -1.841], [-3.188, 3.239, -1.841], [-6.377, 5.196, -1.841], [-3.188, 8.433, -1.841], [-1.594, 2.599, -0.92], [1.594, 5.836, -0.92], [1.594, 2.599, -0.92], [-7.971, 5.836, -0.92], [-4.783, 2.599, -0.92], [-1.594, 5.836, -0.92], [-4.783, 7.792, -0.92], [-4.783, 5.836, -0.92], [1.594, 5.196, 0.92], [1.594, 3.239, 0.92], [-7.971, 5.196, 0.92], [-4.783, 8.433, 0.92], [-1.594, 5.196, 0.92], [-1.594, 3.239, 0.92], [-4.783, 5.196, 0.92], [-4.783, 3.239, 0.92], [0.0, 2.599, 1.841], [0.0, 0.642, 1.841], [-6.377, 7.792, 1.841], [-6.377, 5.836, 1.841], [-3.188, 2.599, 1.841], [0.0, 5.836, 1.841], [-3.188, 7.792, 1.841], [-3.188, 5.836, 1.841], [0.0, 0.002, 3.682], [-6.377, 8.433, 3.682], [-6.377, 5.196, 3.682], [-3.188, 8.433, 3.682], [0.0, 5.196, 3.682], [0.0, 3.239, 3.682], [-3.188, 5.196, 3.682], [-3.188, 3.239, 3.682], [1.593, 2.605, 4.597], [-7.974, 5.843, 4.587], [-4.781, 7.791, 4.588], [-4.78, 5.835, 4.597], [-1.592, 2.604, 4.602], [1.591, 5.839, 4.602], [-4.781, 2.596, 4.594], [-1.595, 5.832, 4.611], [-7.979, 5.202, 6.409], [-4.776, 5.193, 6.425], [1.586, 5.205, 6.435], [-1.594, 5.2, 6.449], [-4.776, 8.44, 6.429], [-4.778, 3.236, 6.444], [1.594, 3.248, 6.451], [-1.586, 3.242, 6.458], [-6.382, 5.84, 7.308], [-0.003, 0.652, 7.336], [-6.365, 7.791, 7.329], [-3.188, 7.786, 7.341], [-3.196, 5.833, 7.371], [-3.184, 2.598, 7.356], [-0.001, 5.833, 7.386], [0.009, 2.606, 7.375], [-6.415, 5.196, 9.122], [-6.362, 10.39, 9.157], [-6.347, 8.444, 9.177], [-3.187, 8.443, 9.19], [-3.213, 5.209, 9.217], [-3.171, 3.261, 9.203], [-0.0, 5.198, 9.229], [0.022, 3.25, 9.272], [-4.851, 5.843, 10.056], [1.618, 5.848, 10.07], [-7.977, 5.848, 10.027], [-1.612, 5.875, 10.082], [-7.91, 7.764, 10.123], [-4.765, 7.792, 10.112], [-4.773, 2.667, 10.129], [-1.598, 2.613, 10.149], [1.927, 5.444, 11.942], [-5.405, 5.493, 11.927], [-1.628, 5.811, 12.005], [-8.011, 5.228, 12.212], [-6.946, 8.23, 12.506], [-4.524, 3.188, 12.629], [-4.114, 7.59, 12.694], [-1.689, 2.755, 12.711], [0.065, 4.841, 13.581], [0.621, 2.036, 13.684], [-3.409, 5.215, 13.888], [-5.143, 9.407, 14.512], [1.4, 6.462, 15.012], [-1.604, 8.027, 15.152], [-1.633, 5.29, 15.822], [-4.136, 7.146, 15.589], [1.9, 3.7, 15.466], [-2.828, 2.668, 16.837], [-6.343, 4.596, 16.347], [0.562, 0.995, 16.16], [-3.808, 5.19, 17.21], [-6.483, 7.083, 16.893], [-0.253, 3.478, 17.103], [-0.863, 6.112, 18.243], [-3.989, 8.118, 18.197], [2.405, 4.521, 17.863], [-4.67, 3.486, 18.904], [-7.939, 5.497, 18.762], [-1.046, 1.803, 18.996], [-3.1, 6.037, 19.59], [-6.196, 7.818, 19.483], [0.443, 4.498, 19.722]]}, "structure_relaxed_in_r2scan": {"lattice_angstrom": [[3.188, 5.194, 0.0], [-9.565, 5.194, 0.0], [1.697, -1.763, 35.428]], "species": ["Ga", "Ga", "Ga", "Ga", "Ga", "Au", "Au", "Au", "Au", "Au", "Au", "Ga", "Ga", "Ga", "Ga", "Ga", "Ga", "Ga", "N", "N", "N", "Ga", "N", "N", "N", "Ga", "N", "Ga", "N", "Ga", "Ga", "Ga", "Ga", "N", "N", "Ga", "Ga", "N", "N", "N", "N", "N", "N", "Ga", "Ga", "Ga", "Ga", "Ga", "N", "Ga", "N", "Ga", "N", "Ga", "N", "Ga", "N", "Ga", "N", "Ga", "N", "Ga", "N", "Ga", "N", "Ga", "N", "Ga", "N", "Ga", "N", "Ga", "N", "Ga", "N", "Ga", "N", "Ga", "N", "Ga", "N", "Ga", "N", "Ga", "N", "Ga", "N", "Ga", "N", "Ga", "N", "Ga", "N", "Ga", "N", "Ga", "N", "Ga", "N", "Ga", "N", "Ga", "N", "Ga", "N", "Ga", "N", "Ga", "N", "Ga", "N", "Ga", "Ga", "Ga", "Ga", "N", "N", "N", "N", "N", "N", "Ga", "Ga", "N", "Ga", "N", "Ga", "Ga", "Ga", "N", "N", "Ga", "N", "Ga", "N", "N", "N", "N", "N", "Ga", "Ga", "Ga", "Ga", "Ga", "Ga", "Ga", "Au", "Au", "Au", "Au", "Au", "Au", "Ga", "Ga", "Ga", "Ga", "Ga", "Au", "Au", "Au", "Au", "Au", "Au", "Ga", "Ga", "Ga", "Ga", "Ga", "Ga", "Au", "Au", "Au", "Au", "Au", "Au"], "cartesian_positions_angstrom": [[-4.037, 5.214, -15.172], [-7.537, 6.92, -15.087], [-0.657, 3.856, -14.711], [1.178, 6.702, -14.772], [-6.922, 4.316, -14.227], [-6.33, 8.744, -13.691], [-2.948, 7.169, -13.681], [-1.135, 5.334, -12.636], [-4.937, 5.214, -12.683], [-8.039, 5.951, -12.638], [1.801, 5.695, -12.537], [1.442, 3.124, -11.911], [-4.415, 2.746, -11.962], [-4.834, 7.666, -11.951], [-1.851, 2.949, -12.005], [-7.982, 5.227, -10.221], [-4.801, 5.154, -10.138], [-1.567, 5.189, -10.128], [-4.784, 8.422, -10.16], [1.575, 3.31, -9.999], [-4.779, 3.199, -10.063], [1.609, 5.261, -10.048], [-1.599, 3.231, -10.038], [-3.194, 5.818, -9.239], [-6.386, 5.826, -9.22], [-6.378, 7.782, -9.204], [-0.005, 5.849, -9.162], [-3.198, 7.769, -9.217], [0.035, 0.652, -9.172], [-0.005, 2.595, -9.158], [-3.189, 2.597, -9.139], [-3.19, 5.192, -7.367], [-6.385, 5.183, -7.374], [-6.371, 8.422, -7.362], [-3.199, 8.42, -7.372], [-6.366, 10.377, -7.345], [-0.002, 5.184, -7.331], [-0.005, 3.235, -7.32], [-3.191, 3.243, -7.318], [-4.787, 5.828, -6.455], [-1.603, 5.838, -6.441], [1.599, 5.83, -6.434], [-7.963, 5.83, -6.437], [-4.784, 7.783, -6.44], [-7.966, 7.786, -6.433], [-1.607, 7.794, -6.433], [-1.595, 2.593, -6.415], [-1.597, 5.196, -4.596], [-1.595, 3.241, -4.587], [1.596, 5.192, -4.593], [1.597, 3.237, -4.597], [-4.783, 5.196, -4.603], [-4.787, 3.24, -4.598], [-7.969, 5.192, -4.596], [-4.783, 8.429, -4.602], [-3.188, 2.599, -3.682], [0.0, 5.836, -3.682], [0.0, 2.599, -3.682], [0.0, 0.642, -3.682], [-3.188, 7.792, -3.682], [-3.188, 5.836, -3.682], [-6.377, 7.792, -3.682], [-6.377, 5.836, -3.682], [0.0, 5.196, -1.841], [0.0, 3.239, -1.841], [0.0, 0.002, -1.841], [-6.377, 8.433, -1.841], [-3.188, 5.196, -1.841], [-3.188, 3.239, -1.841], [-6.377, 5.196, -1.841], [-3.188, 8.433, -1.841], [-1.594, 2.599, -0.92], [1.594, 5.836, -0.92], [1.594, 2.599, -0.92], [-7.971, 5.836, -0.92], [-4.783, 2.599, -0.92], [-1.594, 5.836, -0.92], [-4.783, 7.792, -0.92], [-4.783, 5.836, -0.92], [1.594, 5.196, 0.92], [1.594, 3.239, 0.92], [-7.971, 5.196, 0.92], [-4.783, 8.433, 0.92], [-1.594, 5.196, 0.92], [-1.594, 3.239, 0.92], [-4.783, 5.196, 0.92], [-4.783, 3.239, 0.92], [0.0, 2.599, 1.841], [0.0, 0.642, 1.841], [-6.377, 7.792, 1.841], [-6.377, 5.836, 1.841], [-3.188, 2.599, 1.841], [0.0, 5.836, 1.841], [-3.188, 7.792, 1.841], [-3.188, 5.836, 1.841], [0.0, 0.002, 3.682], [-6.377, 8.433, 3.682], [-6.377, 5.196, 3.682], [-3.188, 8.433, 3.682], [0.0, 5.196, 3.682], [0.0, 3.239, 3.682], [-3.188, 5.196, 3.682], [-3.188, 3.239, 3.682], [1.591, 2.605, 4.602], [-7.973, 5.845, 4.582], [-4.781, 7.791, 4.591], [-4.779, 5.836, 4.591], [-1.591, 2.603, 4.607], [1.59, 5.841, 4.598], [-4.781, 2.596, 4.599], [-1.594, 5.834, 4.609], [-7.977, 5.206, 6.412], [-4.774, 5.195, 6.427], [1.583, 5.209, 6.439], [-1.596, 5.202, 6.457], [-4.774, 8.443, 6.426], [-4.776, 3.238, 6.443], [1.589, 3.252, 6.448], [-1.584, 3.245, 6.457], [-6.378, 5.848, 7.298], [-0.005, 0.663, 7.321], [-6.367, 7.799, 7.331], [-3.189, 7.789, 7.346], [-3.197, 5.839, 7.371], [-3.181, 2.6, 7.362], [-0.003, 5.838, 7.386], [0.008, 2.612, 7.387], [-6.414, 5.211, 9.128], [-6.36, 10.41, 9.154], [-6.346, 8.465, 9.16], [-3.185, 8.454, 9.188], [-3.216, 5.214, 9.233], [-3.171, 3.268, 9.195], [-0.002, 5.208, 9.247], [0.027, 3.262, 9.273], [-4.85, 5.865, 10.063], [1.621, 5.872, 10.075], [-7.976, 5.866, 10.004], [-1.616, 5.875, 10.102], [-7.904, 7.773, 10.124], [-4.775, 7.817, 10.103], [-4.773, 2.655, 10.105], [-1.597, 2.637, 10.159], [1.946, 5.432, 11.941], [-5.41, 5.521, 11.933], [-1.655, 5.903, 12.052], [-8.046, 5.246, 12.222], [-6.922, 8.192, 12.47], [-4.49, 3.224, 12.574], [-4.097, 7.679, 12.643], [-1.671, 2.772, 12.71], [0.05, 4.849, 13.564], [0.635, 2.048, 13.743], [-3.488, 5.27, 13.833], [-5.243, 9.407, 14.545], [1.47, 6.387, 14.966], [-1.59, 7.954, 15.097], [-1.673, 5.201, 15.757], [-4.189, 7.179, 15.546], [1.868, 3.653, 15.425], [-2.798, 2.589, 16.779], [-6.324, 4.588, 16.241], [0.542, 0.954, 16.248], [-3.862, 5.151, 17.093], [-6.511, 7.051, 16.909], [-0.237, 3.463, 17.066], [-0.918, 6.045, 18.176], [-3.982, 8.131, 18.138], [2.423, 4.45, 17.834], [-4.623, 3.394, 18.811], [-7.85, 5.468, 18.803], [-1.017, 1.725, 18.948], [-3.182, 5.969, 19.493], [-6.163, 7.816, 19.499], [0.419, 4.439, 19.67]]}}], "notes_on_the_results": {"notes": ["the search could add or remove atoms at the chemical potentials given, as if from a reservoir, and the interface energy includes what that gained; had the two crystals been their only source, with pure elements left over, the same cells would give 1.20 J/m², or less if those elements reacted in turn"]}, "run_times": ["structure search with the learned potential PET-MAD, 4 runs (175 to 181 atoms): 763 to 968 s each on 16 vCPUs (AMD EPYC, Intel Xeon).", "r²SCAN relaxation in our DFT code, 4 runs (175 to 181 atoms): 203 to 394 s each on 16 vCPUs (AMD EPYC, Intel Xeon).", "r²SCAN single point in our DFT code (181 atoms): 1,355 s on 16 vCPUs (AMD EPYC).", "r²SCAN single point in our DFT code, 3 runs (175 to 181 atoms): 280 to 402 s each on 16 vCPUs (AMD EPYC)."]}